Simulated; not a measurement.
{"formula": "ZrRhB4", "space_group": "Pbam", "property": "plasma frequency and Fermi velocity", "method": {"name": "r²SCAN", "program": "The DFT code and BoltzTraP2 26.3.1", "known_error": "In our tests on 28 metals, its plasma frequencies missed the measured ones by 13% in the median and were mostly too high, most of all in the magnets Fe and FeSn, at 1.7 and 2.6 times the measured."}, "notes": ["BoltzTraP2 interpolated the bands from 2694 irreducible k-points. The sums over the Fermi surface are at 300 K, without spin–orbit coupling. The plasma frequency is Drude's, unscreened. All electrons are taken to have one mean free path λ, which isn't calculated. Correlations that make electrons heavier are left out."], "structure": {"cell": {"a": 5.875, "b": 11.418, "c": 3.413}, "sites": [["Zr", "4g", 0.13, 0.1505, 0], ["Rh", "4g", 0.1423, 0.4061, 0], ["B", "4h", 0.0259, 0.6943, 0.5], ["B", "4h", 0.1163, 0.548, 0.5], ["B", "4h", 0.1298, 0.9682, 0.5], ["B", "4h", 0.2029, 0.8116, 0.5]], "relaxed_in": "r²SCAN", "starting_structure": "a calculated one from the Open Quantum Materials Database"}, "values": {"plasma_frequency_eV": 3.09, "rms_fermi_velocity_1e5_m_per_s": 3.33, "resistivity_times_mean_free_path_1e-16_ohm_m2": 19.3, "lowest_plasma_frequency_eV": 2.59, "highest_plasma_frequency_eV": 3.35, "resistivity_times_mean_free_path_along_best_axis_1e-16_ohm_m2": 15.5, "resistivity_times_mean_free_path_along_worst_axis_1e-16_ohm_m2": 30.5}, "ground_state": {"method": "r²SCAN", "program": "dft", "energy_above_hull_meV_per_atom": 60, "magnetic_order": "none"}, "notes_on_the_results": {"notes": ["The plasma frequency is 3.35 eV along c, 3.27 along a and 2.59 along b, with a root mean square of 3.09. On their own k-mesh, these sums have 0.31 states per eV and atom at the Fermi level.", "The resistivity times λ is 15.5 × 10⁻¹⁶ Ω m² along c, 17.2 along a and 30.5 along b, with a harmonic mean of 19.3."]}, "run_times": {"this_property": ["r²SCAN single point with band energies, 11 runs (24 atoms, 216 k-points): from 7 s (bands at 66 k-points) to 38 s (bands at 1,078 k-points) on 16 vCPUs, summing to 3.7 min.", "BoltzTraP2, band interpolation and Boltzmann transport, 5 runs (24 atoms): from 4 s (7 bands, 66 irreducible k-points) to 55 s (8 bands, 2,694 irreducible k-points) on 4 vCPUs (AMD EPYC), summing to 78 s.", "Together these used 65 vCPU-minutes."]}}